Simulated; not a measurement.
{"formula": "VW2B4", "space_group": "Immm", "property": "magnetic moments under pressure", "method": {"name": "r²SCAN, from cells of slightly less and more volume with the shape and atoms relaxed, at 0 K", "program": "dft", "known_error": "In our tests of r²SCAN on three strongly magnetic metals, the net moment's fall with pressure was within 12% of the measured one in two of them, but three times too small in YFe₂, and in 29 crystals whose d ln m/d ln V was 1 or more, another meta-GGA found no magnetic order in half, and typically differed by a factor of two in the rest."}, "notes": ["The values leave out spin–orbit coupling."], "caution": "The crystal's structure or ground state is in some doubt; see the notes after the results.", "structure": {"cell": {"a": 3.049, "b": 3.118, "c": 13.687}, "sites": [["V", "2a", 0, 0, 0], ["W", "4j", 0.5, 0, 0.1851], ["B", "4i", 0, 0, 0.4373], ["B", "4j", 0.5, 0, 0.369]], "relaxed_in": "r²SCAN", "starting_structure": "a calculated one, made by putting other elements into a structure from the Materials Project or the Crystallography Open Database and relaxing it with the learned potential PET-OMat"}, "values": {"log_moment_slope_with_log_volume": 8.98, "hydrostatic_bulk_modulus_GPa": 324}, "ground_state": {"method": "r²SCAN", "program": "dft", "energy_above_hull_meV_per_atom": 32, "magnetic_order": "antiferromagnetic"}, "notes_on_the_results": {"notes": ["With 2% less and more volume (steps of 0.02 in ln V), and the shape and atoms relaxed, in the same magnetic order, the pressure changes by +6.75 and −6.20 GPa, which is a bulk modulus of 324 GPa. Each 1% of volume changes a by 0.33%, b by 0.40% and c by 0.27%.", "The integral of the spin density's size, which is 0.09 μB per atom, changes by −18.34% when squeezed and by +17.57% when stretched, so d ln m/d ln V is 8.98.", "The remaining notes are on the crystal's structure and ground state.", "Only some starts reach its moments, and DFT often gives such a metal moments that the real one lacks, so this one's may not be real."]}, "run_times": {"this_property": ["r²SCAN relaxation in a fixed cell, 7 runs (14 atoms, 672 k-points, spin-polarised): from 33 s (3 steps) to 59 s (4 steps) on 16 vCPUs (AMD EPYC), summing to 5.4 min."]}}